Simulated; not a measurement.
{"formula": "GdTa3O9", "space_group": "Pnma", "property": "altermagnetism and spin splitting", "method": {"name": "r²SCAN", "program": "dft", "known_error": "Its classing of a given order agreed with a second analysis for all 137 antiferromagnets in our tests, so it is as sure as the calculated order and structure."}, "notes": ["These values belong to the calculated collinear order, which may well not be the real one, and another order would have others.", "The values leave out spin–orbit coupling.", "The remaining notes are on the crystal's structure and ground state.", "In a wide-gap oxide of Ti, V, Nb, Ta, Mo or W, the gap in r²SCAN is typically 0 to 15% below the measured edge of absorption, by our tests.", "r²SCAN can choose the wrong magnetic order, or give one to a crystal that really has none."], "caution": "Some of these results are doubtful; see the notes after them.", "structure": {"cell": {"a": 6.453, "b": 7.604, "c": 12.496}, "sites": [["Gd", "4c", 0.0561, 0.25, 0.4686], ["Ta", "4a", 0, 0, 0], ["Ta", "8d", 0.204, 0.0024, 0.7133], ["O", "4c", 0.1649, 0.25, 0.6714], ["O", "4c", 0.2997, 0.25, 0.1947], ["O", "4c", 0.4296, 0.25, 0.4735], ["O", "8d", 0.015, 0.0432, 0.8429], ["O", "8d", 0.1047, 0.0333, 0.332], ["O", "8d", 0.207, 0.5298, 0.5376]], "relaxed_in": "r²SCAN", "starting_structure": "a calculated one from the Alexandria database"}, "values": {"is_altermagnet": false, "largest_spin_moment_within_a_sphere_μB": 6.89, "best_other_order_less_best_altermagnet_meV_per_magnetic_atom": -0.1}, "ground_state": {"method": "r²SCAN", "program": "dft", "energy_above_hull_meV_per_atom": 10, "magnetic_order": "antiferromagnetic", "kind_of_order_is_decided_in_this_method": false}, "notes_on_the_results": {"notes": ["In the calculated order, spins are opposed in all of the Gd–Gd pairs at 3.95 Å. The real crystal's pattern can be another.", "It isn't an altermagnet, since an inversion takes one spin's atoms to the other's, which makes the two spins' bands the same at every k-point. Of the orders that were searched, the best altermagnet lies within 0.5 meV per Gd of it, which is too close to rank. That compares the best order of each sort on the structure and k-points of the search's rougher runs, and so leaves out what each gains by relaxing.", "The remaining notes are on the crystal's structure and ground state.", "The crystal lies 10 meV per atom above another structure of this formula, one from the Materials Project in space group P2_1/m.", "The magnetic order is undecided, since the lowest states are too close to rank with confidence."]}}